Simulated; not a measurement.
{"formula": "SiAs2", "space_group": "Pa-3", "property": "relaxed structure and ground state", "method": {"name": "vdW-DF2", "program": "VASP 6.6.1", "in_general": "The crystal is relaxed with density functional theory in VASP, a plane-wave PAW code, using vdW-DF2, a nonlocal van der Waals functional, with spin. DFT starts from a learned potential's guess (PET-MAD or PET-OMat) where that lies near the starting structure, and from the starting structure too where the guess goes far. A few collinear magnetic orders are tried wherever a moment survives, and the relaxation keeps the starting symmetry unless such an order lowers it. All this is at 0 K, for perfectly ordered crystals, without zero-point energy, spin–orbit coupling or a Hubbard U. VASP gives the energies, forces and stresses, and our own optimiser moves the atoms and the cell, with the stress corrected for the finite cutoff."}, "values": {"volume_Å3_per_atom": 21.71, "density_g_per_cm3": 4.54, "formation_energy_eV_per_atom": 0.255, "band_gap_eV": 0.0, "magnetic_order": "none"}, "structure": {"cell": {"a": 6.386}, "sites": [["Si", "4a", 0, 0, 0], ["As", "8c", 0.3869, 0.3869, 0.3869]], "relaxed_in": "vdW-DF2", "starting_structure": "a calculated one from the Materials Project", "before_relaxation": {"space_group": "Pa-3", "cell": {"a": 6.104}, "sites": [["Si", "4a", 0, 0, 0], ["As", "8c", 0.3843, 0.3843, 0.3843]]}}, "notes_on_the_results": {"notes": ["Relaxed SiAs₂: space group Pa-3, 12 atoms in the primitive cell, 21.71 Å³ per atom, 4.54 g/cm³", "Neighbours: Si has 6 As at 2.67 Å [SiAs₆ octahedron, angles 86 to 94°]. As has 1 As at 2.50 Å and 3 Si at 2.67 Å.", "Formation energy: 0.255 eV per atom, from Si (space group Fd-3m) and grey As (space group R-3m).", "Magnetism: no moments survive from a start with parallel spins.", "Band gap (vdW-DF2): none, so it is a metal. The density of states at the Fermi level, averaged over about 0.1 eV, is 0.37 per eV per atom."]}, "run_times": {"this_calculation": ["VASP, vdW-DF2 single point, 2 runs (12 atoms): 32 s (3×3×3 k-mesh, spin-polarised, light settings) and 61 s (250 k-points) on 16 vCPUs.", "The learned potential PET-OMat, finite-difference Hessian to precondition DFT's relaxation (12 atoms): 9 s on 4 vCPUs (Intel Xeon).", "VASP, vdW-DF2 relaxation (12 atoms, 5×5×5 k-mesh, 7 steps): 3.4 min on 16 vCPUs (AMD EPYC).", "VASP, vdW-DF2 single point with band energies (12 atoms, 250 k-points, bands at 35 k-points): 99 s on 16 vCPUs (AMD EPYC).", "Together these used 1.8 vCPU-hours."]}}